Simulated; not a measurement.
{"formula": "CaFeF4", "space_group": "I4/mcm", "property": "band gap", "method": {"name": "HSE06, without phonons or spin–orbit coupling", "program": "dft", "known_error": "In our tests on 44 magnetic insulators of 3d metals, HSE06 missed the measured gap, mostly an edge of absorption, by 0.7 eV on average, and was usually too wide."}, "notes": ["Excitations within a partly filled d shell can absorb light far below this gap.", "Coordinates of k are in the reciprocal axes of the conventional cell.", "The remaining notes are on the crystal's structure and ground state.", "r²SCAN+U can choose the wrong magnetic order, or give one to a crystal that really has none."], "caution": "The crystal's structure or ground state is in some doubt; see the notes after the results.", "values": {"band_gap_eV": 4.07, "gap_type": "indirect, but nearly direct", "valence_top_at": "zone-boundary point k = (0.5, 0.5, 0)", "conduction_bottom_at": "Γ", "least_direct_gap_eV": 4.09, "least_direct_gap_at": "Γ", "sizes_of_the_largest_moments_within_atomic_spheres_μB": {"Fe": 3.46}}, "structure": {"cell": {"a": 5.338, "c": 10.679}, "sites": [["Ca", "4a", 0, 0, 0.25], ["Fe", "4d", 0, 0.5, 0], ["F", "16l", 0.1996, 0.6996, 0.1265]], "relaxed_in": "r²SCAN+U (U = 2.5 eV on Fe)", "starting_structure": "a calculated one from the Alexandria database"}, "ground_state": {"method": "r²SCAN+U", "program": "dft", "energy_above_hull_meV_per_atom": 46, "band_gap_eV": 3.31, "magnetic_order": "antiferromagnetic"}, "notes_on_the_results": {"notes": ["The remaining notes are on the crystal's structure and ground state.", "Learned potentials relaxed some other structures of this formula and put them higher, and DFT didn't calculate them, so one may still be lower."]}, "run_times": {"this_property": ["HSE06 single point with band energies (12 atoms, 32 k-points, bands at 1 k-point, spin-polarised): 17 s on 16 vCPUs (AMD EPYC)."]}}